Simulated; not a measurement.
{"formula": "GaSb", "crystal": "GaSb", "space_group": "F-43m", "property": "how much a point defect lowers the lattice thermal conductivity", "of": {"defect": "Cu on Ga's site", "site": "4a (0, 0, 0)", "charge": -2, "unpaired_electrons": 0, "guest's_distance_from_that_site_in_r²SCAN_Å": 0.0, "masses_amu": {"Cu": 63.5, "Ga": 69.7}, "1e20_per_cm3_as_percent_of_the_atoms": 0.29}, "series": ["Defects on Ga's site in GaSb, at a charge of −2, as scatterers of heat", "Cu on Ga's site in GaSb, at each charge, as a scatterer of heat", "Cu on Ga's site in different crystals, at a charge of −2, as a scatterer of heat"], "method": {"programs": "VASP 6.6.1 for the forces, phono3py 4.13 for three-phonon scattering and the Boltzmann equation, FourPhonon 1.3 for four-phonon scattering, and our own scripts for the sum over the three lowest branches, isotope scattering (by Tamura's formula), relaxations, force constants and T-matrix", "steps": ["The defect's spin and starting structure were taken from a separate search of ours in VASP, among several structures. By that search's energies in r²SCAN+rVV10, set against HSE06's band edges, this is its stable charge for Fermi levels from 0.29 to 0.88 eV above the valence-band top, in a gap of 0.88 eV.", "It was relaxed in r²SCAN in supercells of 64 and 216 sites, and from r²SCAN's structure in HSE06 and in PBEsol in 64, each at that method's own lattice constants, in a uniform background charge. Since one k-point can distort a defect in the small supercell, r²SCAN relaxed it there with 4 symmetric ones, and the force that one alone then leaves was taken out of the other two methods' relaxations. Its distances and stretching constants are given for the large supercell in r²SCAN, and for the small one in the other two.", "In each of those, force constants were calculated for the guest and its first neighbours, and for any far-moved or spin-bearing atoms and their neighbours, by moves of ±0.02 Å, with symmetry used for equivalent atoms. In r²SCAN's small supercell that was done for the nearest 17 atoms, out to about the second neighbours, and every method takes the outer ones' part from there. HSE06 and PBEsol take the change from the small supercell to the large one from r²SCAN. Further out, to about 12 Å, the change in the force constants comes from the defect's strain and the pure crystal's third-order constants.", "Each phonon's rate of scattering is the T-matrix's, which holds to all orders for one defect in an endless crystal (after Mingo and others, 2010). It's averaged over the defect's orientations, multiplied by the concentration, and added to the phonon's other rates. A rate that is given for a frequency is a weighted mean over the phonons within about 12% of it, each scaled to it as the fourth power (or within about 20% and as the square, for the pure crystal's). So near a sharp resonance it can be far from the rate at that very frequency. Mass and bonds interfere, so their separate parts don't add up to the whole. A resonance here is a frequency at which one scattering channel's phase shift rises through an odd multiple of π/2, where that channel scatters as strongly as it can. It may be sharp or very broad, and is counted only if the shift goes on by at least 0.1π before it falls back. The shifts are found with the crystal's spectrum smoothed over about 0.2% of its highest frequency, so a resonance that needs a sharper feature of that spectrum, such as a flat band's edge, isn't counted. In 200 tests on coarser grids of frequencies and wavevectors, 96% gave the same result within 3%. In the others the lowest resonance moved by up to 60%, or was found on only one grid.", "The pure crystal was relaxed in each method, at 0 K and with no thermal expansion. HSE06's was relaxed in r²SCAN with the hybrid's change in the forces and stress added, as found in a supercell of 64 atoms.", "Its harmonic force constants come from moving each atom by ±0.02 Å, in r²SCAN in a supercell of 216 atoms. HSE06's and PBEsol's are those, plus the method's own difference from r²SCAN in 64 atoms. Each supercell has one k-point, away from Γ, and a cutoff of 420 eV. The host's Ga has its d shell in the PAW core. The dipoles' long-range part has VASP's Born charges in PBEsol, and the electronic permittivity in r²SCAN from our DFT code. It's multiplied by 1.07 in HSE06 and 0.92 in PBEsol, as fitted to their distant force constants.", "Its third- and fourth-order constants were fitted to the forces in small, randomly shaken supercells, in r²SCAN and in PBEsol. HSE06 has no fit of its own. It takes r²SCAN's, with the third order multiplied by 1.07, the ratio of the two methods' cubic forces in one shaken supercell.", "The conductivity is the lattice's alone, with three-phonon, four-phonon and natural isotope scattering, and is a mean over directions unless one is named. Relaxation times were summed over a mesh of 29,791 wavevectors, except in the three lowest branches, which our own script summed over 6,000 distinct ones that crowd towards Γ. There the three- and four-phonon rates are interpolated, with the three-phonon ones near Γ calculated on meshes two and four times as fine. For longer waves than were calculated, both are taken to fall as the square of the frequency. What the full solution of the Boltzmann equation adds to the relaxation times' result was taken from a mesh of 9,261 wavevectors, and the tunnelling between branches was added."], "known_error": "This method missed our pass mark against measurements at 300 K. For 11 impurities that give few free carriers, r²SCAN's added thermal resistivity is typically off by a factor of 1.6, either way, where the mark was 1.5. The worst three are off by 2.5 to 3, and the conductivity itself typically by 22%. Of 21 pairs of their samples that differ clearly, 15 are in the right order. A twelfth impurity gave no result. It's much worse for dopants that give free carriers. For five in Si, 3C-SiC and GaN, the measured added resistivity is typically four times r²SCAN's, and can be far more, probably because the carriers' own scattering is left out. So these values aren't those of a crystal with that many free carriers. The change in the force constants is cut off beyond the nearest atoms, in every method alike. Against r²SCAN's own forces for a frozen sound wave, on ten dopants, that put the bonds' part of the scattering off by about 10% in the middle of the acoustic band, and by a typical factor of 1.5 (2.7 at worst) at the lowest frequencies tested, either way. Against published calculations of 12 defects, r²SCAN's added resistivity is within 40% for nine. For three shallow dopants it's about two to four times smaller than theirs, which we haven't explained."}, "results": {"r²SCAN": {"mean_conductivity_at_300_K_without_free_carriers_W_per_m_K": {"pure": 36.0, "1e17 per cm³": 36.0, "1e18 per cm³": 35.9, "1e19 per cm³": 35.2, "1e20 per cm³": 30.0, "1e21 per cm³": 16.8}, "defects_per_cm3_that_lower_it_by": {"a tenth": 5.2e+19, "half": 8.2e+20}, "with_1e20_defects_per_cm3": {"fall_at_300_K_percent": 16, "added_thermal_resistivity_at_300_K_m_K_per_kW": 5.5, "conductivity_at_300_K_with_part_of_the_scattering_W_per_m_K": {"the change of mass alone": 35.9, "the change of the bonds alone": 29.8}, "other_conductivities_W_per_m_K": {"at 200 K": {"pure": 58.8, "with_defects": 45.1}, "at 400 K": {"pure": 25.2, "with_defects": 22.1}, "at 600 K": {"pure": 15.2, "with_defects": 14.0}, "with boundaries that limit free paths to 20 nm, at 300 K": {"pure": 4.6, "with_defects": 4.2}, "with boundaries that limit free paths to 100 nm, at 300 K": {"pure": 11.0, "with_defects": 9.63}, "with boundaries that limit free paths to 1000 nm, at 300 K": {"pure": 23.4, "with_defects": 19.6}}, "below_which_half_of_the_heat_is_carried_by_relaxation_times_at_300_K": {"frequency_THz": {"pure": 1.2}, "free_path_nm": {"pure": 530}}, "mean_scattering_rates_of_phonons_at_300_K_per_ns": {"0.5 THz": {"by_the_defects": 0.028, "by_their_mass_alone": 0.00015, "by_their_bonds_alone": 0.028, "in_the_pure_crystal": 1.8}, "1 THz": {"by_the_defects": 0.65, "by_their_mass_alone": 0.0035, "by_their_bonds_alone": 0.67, "in_the_pure_crystal": 2.5}, "1.5 THz": {"by_the_defects": 5.5, "by_their_mass_alone": 0.058, "by_their_bonds_alone": 5.7, "in_the_pure_crystal": 15}, "2 THz": {"by_the_defects": 12, "by_their_mass_alone": 0.19, "by_their_bonds_alone": 12, "in_the_pure_crystal": 44}, "3 THz": {"by_the_defects": 0.8, "by_their_mass_alone": 0.021, "by_their_bonds_alone": 0.8, "in_the_pure_crystal": 50}}}, "lowest_resonance": "none up to 3.3 THz, below which over 90% of the pure crystal's heat is carried", "the_guest's_neighbours": [{"to": "4 Sb", "distance_Å": 2.52, "stretching_constant_eV_per_Å2": 4.4}], "Ga's_neighbours_in_the_pure_crystal": [{"to": "4 Sb", "distance_Å": 2.66, "stretching_constant_eV_per_Å2": 5.1}], "principal_stiffnesses_against_moving_that_atom_alone_eV_per_Å2": {"Cu": [6.2, 6.2, 6.2], "Ga in the pure crystal": [7.9, 7.9, 7.9]}}, "PBEsol": {"mean_conductivity_at_300_K_without_free_carriers_W_per_m_K": {"pure": 29.6, "1e17 per cm³": 29.6, "1e18 per cm³": 29.5, "1e19 per cm³": 28.8, "1e20 per cm³": 24.2, "1e21 per cm³": 13.4}, "defects_per_cm3_that_lower_it_by": {"a tenth": 4.6e+19, "half": 7.5e+20}, "with_1e20_defects_per_cm3": {"fall_at_300_K_percent": 18, "added_thermal_resistivity_at_300_K_m_K_per_kW": 7.4, "conductivity_at_300_K_with_part_of_the_scattering_W_per_m_K": {"the change of mass alone": 29.5, "the change of the bonds alone": 24.1}, "other_conductivities_W_per_m_K": {"at 200 K": {"pure": 49.8, "with_defects": 36.7}, "at 400 K": {"pure": 20.4, "with_defects": 17.7}, "at 600 K": {"pure": 11.8, "with_defects": 10.9}, "with boundaries that limit free paths to 20 nm, at 300 K": {"pure": 4.13, "with_defects": 3.76}, "with boundaries that limit free paths to 100 nm, at 300 K": {"pure": 9.46, "with_defects": 8.16}, "with boundaries that limit free paths to 1000 nm, at 300 K": {"pure": 19.6, "with_defects": 16.0}}, "below_which_half_of_the_heat_is_carried_by_relaxation_times_at_300_K": {"frequency_THz": {"pure": 1.2}, "free_path_nm": {"pure": 420}}, "mean_scattering_rates_of_phonons_at_300_K_per_ns": {"0.5 THz": {"by_the_defects": 0.039, "by_their_mass_alone": 0.00018, "by_their_bonds_alone": 0.039, "in_the_pure_crystal": 1.9}, "1 THz": {"by_the_defects": 1.2, "by_their_mass_alone": 0.005, "by_their_bonds_alone": 1.2, "in_the_pure_crystal": 3.7}, "1.5 THz": {"by_the_defects": 10, "by_their_mass_alone": 0.11, "by_their_bonds_alone": 10, "in_the_pure_crystal": 24}, "2 THz": {"by_the_defects": 9.8, "by_their_mass_alone": 0.15, "by_their_bonds_alone": 10, "in_the_pure_crystal": 53}, "3 THz": {"by_the_defects": 1.5, "by_their_mass_alone": 0.023, "by_their_bonds_alone": 1.5, "in_the_pure_crystal": 98}}}, "lowest_resonance": "none up to 2.6 THz, below which over 90% of the pure crystal's heat is carried", "the_guest's_neighbours": [{"to": "4 Sb", "distance_Å": 2.5, "stretching_constant_eV_per_Å2": 4.7}], "Ga's_neighbours_in_the_pure_crystal": [{"to": "4 Sb", "distance_Å": 2.65, "stretching_constant_eV_per_Å2": 5.1}], "principal_stiffnesses_against_moving_that_atom_alone_eV_per_Å2": {"Cu": [6.6, 6.6, 6.6], "Ga in the pure crystal": [7.7, 7.7, 7.7]}}}, "structure": {"host": {"cell_in_Å": {"r²SCAN": {"a": 6.136}, "PBEsol": {"a": 6.127}}, "sites_in_r²SCAN": [["Ga", "4a", 0.0, 0.0, 0.0], ["Sb", "4c", 0.25, 0.25, 0.25]], "starting_structure": "a calculated one from the Materials Project"}, "the_guest's_place_in_r²SCAN_as_fractions_of_the_cell": [0.0, 0.0, 0.0], "nearby_atoms_in_r²SCAN_in_Å_from_the_guest_with_x_along_a_and_y_in_the_plane_of_a_and_b": [["Cu", 0.0, 0.0, 0.0], ["Sb", 1.45, 1.45, 1.46], ["Sb", -1.45, -1.45, 1.46], ["Sb", -1.45, 1.45, -1.45], ["Sb", 1.45, -1.45, -1.45], ["Ga", 3.03, 3.03, 0.06], ["Ga", -3.03, -3.03, 0.06], ["Ga", -3.03, 0.06, -3.03], ["Ga", -0.06, 3.03, -3.03], ["Ga", 3.03, 0.06, 3.03], ["Ga", -0.06, -3.03, 3.03], ["Ga", 3.03, -3.03, -0.06], ["Ga", 0.06, -3.03, -3.03], ["Ga", 3.03, -0.06, -3.03], ["Ga", -3.03, 3.03, -0.06], ["Ga", -3.03, -0.06, 3.03], ["Ga", 0.06, 3.03, 3.03]]}, "notes": {"on all the methods": ["These values are for this defect alone, spread at random, with no clusters or precipitates. The higher concentrations may be far more than the crystal can dissolve.", "A charged defect comes with free carriers or with other defects that balance its charge, and their own scattering is left out, as is any heat that carriers conduct. For a shallow dopant, the free carriers can scatter more than the dopant does.", "The charge's pull on the ions is included only within the supercell. In 16 tests in r²SCAN, carrying it on to 11 Å by Coulomb's law typically raised the added resistivity by about 10% (from −4 to +21%), so it's probably a little low here, unless other charges screen that pull. The rates at the lowest frequencies typically rose by half, and at most nearly threefold, while some others fell. In 56 more tests it moved the lowest resonance by over 10% in about a tenth, and at most by a factor of two.", "Spin–orbit coupling is left out.", "In r²SCAN, the added resistivity at 1e20 per cm³ changes by 1.1% without the finest mesh of wavevectors, by relaxation times, and by 11% if the second neighbours' own force constants come from the strain alone.", "The pure crystal's band gap closes, or nearly so, at Γ in PBEsol. The supercells' k-points avoid Γ, and have a gap.", "The pure crystal's own force constants and scattering rates were calculated once beforehand, in 258 core-hours, which the runs below leave out.", "VASP prints its BRMIX warning once in a charged cell's first, rough run, since that starts from neutral atoms' density. That one is harmless."], "on r²SCAN": ["Left free, it lost some of the symmetry of r²SCAN's structure in the small supercell, but gained only 1 meV by that. The single k-point lacks that symmetry too and is the likely cause, so it was relaxed again with the symmetry held, and that is the structure used."]}, "run_times": ["r²SCAN relaxation in VASP, 5 runs (64 to 216 atoms): 439 to 3,413 s each on 32 vCPUs (AMD EPYC, Intel Xeon).", "r²SCAN relaxation in VASP (64 atoms): 257 s on 16 vCPUs (Intel Xeon).", "r²SCAN force constants in VASP (64 atoms): 671 s on 16 vCPUs (Intel Xeon).", "the change in the force constants, and the supercell's stability, 4 runs: 2 s each on 4 vCPUs (AMD EPYC, Intel Xeon).", "r²SCAN force constants in VASP, 2 runs (216 atoms): 2,190 to 3,112 s each on 32 vCPUs (AMD EPYC, Intel Xeon).", "the T-matrix, and the Boltzmann equation in phono3py, 3 runs: 300 to 462 s each on 16 vCPUs (AMD EPYC, Intel Xeon).", "the scattering's phase shifts, for any resonances, 3 runs: 62 to 114 s each on 16 vCPUs (AMD EPYC).", "HSE06 relaxation in VASP (64 atoms): 1,072 s on 16 vCPUs (Intel Xeon).", "HSE06 force constants in VASP (64 atoms): 1,933 s on 16 vCPUs (AMD EPYC).", "PBEsol relaxation in VASP (64 atoms): 80 s on 16 vCPUs (Intel Xeon).", "PBEsol force constants in VASP (64 atoms): 318 s on 16 vCPUs (AMD EPYC)."]}